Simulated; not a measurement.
{"formula": "MoNi4Rh", "space_group": "C2/m", "property": "Bader charges", "method": {"name": "r²SCAN, with Bader's analysis of the density", "program": "our DFT code", "known_error": "In our tests on over 100 crystals, our DFT code's and VASP's mean charges of an element differed by 0.01 e in the median, and by about 0.3 e at most, in perchlorates, where our DFT code's match a calculation with all the electrons."}, "notes": ["Sites are numbered by element in the order of the structure's list, and are given only where an element's atoms differ by 0.05 e or more.", "A Bader charge is not an oxidation state: in a salt it's usually smaller, and in an alloy it also counts how the atoms share the space.", "Our own script averages the atoms' charges, and gives any maximum of the density on a bond between two like atoms of a non-metal or metalloid to those atoms.", "Electrons between the atoms, as in an electride, count as an atom's unless the density has a maximum there."], "caution": "The crystal's structure or ground state is in some doubt; see the notes after the results.", "values": {"mean_charges_e": {"Mo": 0.79, "Ni": -0.1, "Rh": -0.41}, "charges_of_unlike_sites_e": {"Ni1": -0.16, "Ni2": -0.03}, "mean_basin_volumes_Å3": {"Mo": 12.9, "Ni": 10.9, "Rh": 14.5}}, "structure": {"cell": {"a": 4.446, "b": 7.623, "c": 4.439, "beta": 109.33}, "sites": [["Mo", "2a", 0, 0, 0], ["Ni", "4g", 0, 0.3318, 0], ["Ni", "4h", 0, 0.1676, 0.5], ["Rh", "2d", 0, 0.5, 0.5]], "relaxed_in": "r²SCAN", "starting_structure": "a calculated one from the Alexandria database"}, "ground_state": {"method": "r²SCAN", "program": "our DFT code", "energy_above_hull_meV_per_atom": 86, "magnetic_order": "ferromagnetic"}, "notes_on_the_results": {"notes": ["The remaining notes are on the crystal's structure and ground state.", "DFT often gives a metal weak moments that the real one lacks, so this one's may not be real."]}, "run_times": {"this_property": ["Our DFT code, r²SCAN single point with Bader charges (6 atoms, 1,452 k-points, spin-polarised): 58 s on 16 vCPUs (Intel Xeon)."]}}